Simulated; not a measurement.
{"formula": "MgZn3S4", "space_group": "Pm", "property": "relaxed structure and formation energy", "method": {"name": "r²SCAN", "program": "dft", "known_error": "On compounds other than oxides and halides in our tests, it missed measured formation enthalpies by 0.06 eV per atom and volumes by 1.6% on average. Its competing phases and elements may have used any of our builds. Put on one zero, their energies agreed within 0.13 meV per atom in nine of ten, but about one magnetic run in fifty ended in another state."}, "notes": ["A learned potential took the relaxation's first steps, and DFT finished it. No distortion of lower symmetry was looked for, except any that an order of spins or orbitals brings, so the crystal may be unstable against one.", "The hull is built from a list of measured and predicted phases of these elements, in the same method. Most of those were relaxed by a learned potential and then loosely by DFT, which in a few left the potential's cell as it was.", "A label such as Zn1 counts that element's sites, in the structure's order.", "The formation energy is relative to hcp Mg, hcp Zn and orthorhombic S₈.", "The relaxed crystal is itself among the listed phases, one from the Materials Project.", "The gap in r²SCAN is typically 20 to 30% too narrow, by our tests."], "caution": "Some of these results are doubtful; see the notes after them.", "structure": {"cell": {"a": 6.308, "b": 3.856, "c": 6.694, "beta": 90.03}, "sites": [["Mg", "1a", 0, 0, 0], ["Zn", "1a", 0.4992, 0, 0.6632], ["Zn", "1b", 0.4993, 0.5, 0.17], ["Zn", "1b", 1, 0.5, 0.5004], ["S", "1a", 0.1276, 0, 0.6577], ["S", "1a", 0.6125, 0, 0.9988], ["S", "1b", 0.1301, 0.5, 0.1768], ["S", "1b", 0.6271, 0.5, 0.5006]], "relaxed_in": "r²SCAN", "before_relaxation": {"source": "a calculated one from the Alexandria database", "space_group": "Pm", "cell": {"a": 6.365, "b": 3.893, "c": 6.754, "beta": 90.05}, "sites": [["Mg", "1a", 0, 0, 0], ["Zn", "1a", 0.4987, 0, 0.6639], ["Zn", "1b", 0.499, 0.5, 0.1699], ["Zn", "1b", 0.9997, 0.5, 0.5], ["S", "1a", 0.1269, 0, 0.6583], ["S", "1a", 0.6131, 0, 0.9992], ["S", "1b", 0.1294, 0.5, 0.176], ["S", "1b", 0.6266, 0.5, 0.5009]]}}, "values": {"formation_energy_eV_per_atom": -1.136, "energy_above_hull_meV_per_atom": 19, "cohesive_energy_eV_per_atom": 3.38, "band_gap_eV": 2.94, "gap_is_direct": true, "least_direct_gap_eV": 2.94, "density_g_per_cm3": 3.56, "volume_Å3_per_atom": 20.35, "magnetic_order": "none", "dimensions_of_bonding": 3, "is_polar": true, "nearest_neighbours_Å": {"Zn–S": 2.32, "Mg–S": 2.41}, "neighbours": {"Mg": "4 S (2 at 2.41, 1 at 2.43 and 1 at 2.44 Å) [MgS₄ tetrahedron]", "Zn1, Zn2 and Zn3": "4 S at 2.32 to 2.36 Å [ZnS₄ tetrahedron]", "S1 and S2": "3 Zn at 2.34 to 2.36 Å and 1 Mg at 2.43 to 2.44 Å", "S3": "2 Zn at 2.32 and 2.33 Å and 2 Mg at 2.41 Å", "S4": "4 Zn (2 at 2.35 and 2 at 2.36 Å)"}, "shortest_distances_of_other_pairs_Å": {"Zn–Zn": 3.82, "Mg–Mg": 3.86, "Mg–Zn": 3.86}, "lowest_mixture_of_other_formulas": [{"formula": "ZnS", "space_group": "F-43m", "share_of_atoms": 0.75, "formation_energy_eV_per_atom": -0.982, "structure_is_from": "the Materials Project"}, {"formula": "MgS", "space_group": "Fm-3m", "share_of_atoms": 0.25, "formation_energy_eV_per_atom": -1.677, "structure_is_from": "the Materials Project"}], "energy_above_that_mixture_meV_per_atom": 19}, "measured": ["Measured on Zn0.75Mg0.25S (alloy, P63mc): band gap 3.95 eV (film, 300 K, optical transmission)."], "notes_on_the_results": {"notes": ["Through its 4 S, Mg shares corners with 2 Mg (Mg–S–Mg 106°) and 10 Zn. Through its 4 S, Zn1 shares corners with 2 Mg and 10 Zn (Zn–S–Zn 108 to 112°). Through their 4 S, Zn2 and Zn3 each share corners with 4 Mg and 8 Zn (Zn–S–Zn 108 to 112°).", "Another structure of this formula, one from the Materials Project in space group P-43m, is level with the crystal, and has nearly the same volume.", "No moments survive from a start with parallel spins.", "The band gap is direct, at Γ."]}, "run_times": {"relaxation_and_ground_state": ["The learned potential PET-MAD, first guess at the structure, which DFT may not use (8 atoms): 10 s on 4 vCPUs (Intel Xeon).", "r²SCAN single point, 2 runs (8 atoms): 11 s (54 k-points, spin-polarised) and 12 s (216 k-points) on 4 vCPUs (AMD EPYC).", "r²SCAN relaxation (8 atoms, 54 k-points, 3 steps): 13 s on 4 vCPUs (AMD EPYC).", "r²SCAN single point with band energies, 2 runs (8 atoms, 54 k-points): 6 s (bands at 5 k-points) and 17 s (bands at 117 k-points) on 4 vCPUs (AMD EPYC).", "Together these used 4.6 vCPU-minutes."]}}